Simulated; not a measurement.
{"formula": "CsTl2ZnF5", "space_group": "I4/mcm", "property": "refractive index and optical absorption", "method": {"name": "r²SCAN by independent particles, moved to HSE06's gap, without excitons, local fields, phonons or spin–orbit coupling", "program": "dft", "known_error": "In our tests on 54 crystals with direct gaps over 1.2 eV, it missed the refractive index measured below the gap by 3% on average, while Abbe numbers were about a quarter too high, and absorption near the edge was often only half the measured."}, "notes": ["If p, d or f levels of Tl form a band edge, spin–orbit coupling mixes them, which can brighten a weak or forbidden transition, though not one that parity forbids, and can shrink the spread between polarisations.", "The onsets rest on HSE06's gap, which is too narrow in such halides, and leave out excitons, which lower a real edge and so take back part of that error. In our tests on five, that gap lay from 1.5 eV under the measured edge of absorption to 0.3 above it.", "In our tests on five halides of Tl or Pb, HSE06's gap with the coupling was 0.4 to 1.0 eV narrower than the measured one.", "Coordinates of k are in the reciprocal axes of the conventional cell.", "The remaining notes are on the crystal's structure and ground state.", "Without spin–orbit coupling, the gap in r²SCAN of a halide of Tl or Pb is typically about 10% too narrow."], "caution": "Some of these results are doubtful; see the notes after them.", "structure": {"cell": {"a": 7.532, "c": 12.436}, "sites": [["Cs", "4a", 0, 0, 0.25], ["Tl", "8h", 0.1869, 0.6869, 0], ["Zn", "4b", 0, 0.5, 0.25], ["F", "4c", 0, 0, 0], ["F", "16l", 0.1412, 0.6412, 0.3434]], "relaxed_in": "r²SCAN", "starting_structure": "a calculated one from the Alexandria database"}, "values": {"refractive_index_at_long_wavelengths": 1.75, "electronic_permittivity": 3.07, "refractive_index_at_589_nm": 1.79, "refractive_index_at_589_nm_by_polarisation": {"across c": 1.8, "along c": 1.77}, "birefringence_at_long_wavelengths": 0.025, "birefringence_at_589_nm": 0.031, "abbe_number": 30, "onset_of_direct_absorption_at_1_per_μm_eV": 4.57, "onset_above_band_gap_eV": 0.34, "onset_of_direct_absorption_at_10_per_μm_eV": 5.33, "direct_absorption_at_589_nm_per_μm": 0, "efficiency_of_an_ideal_solar_cell_0.5_μm_thick_by_direct_absorption_percent": 0.0}, "ground_state": {"method": "r²SCAN", "program": "dft", "energy_above_hull_meV_per_atom": 43, "magnetic_order": "none"}, "notes_on_the_results": {"notes": ["Every transition is moved up by 0.80 eV, which makes the least direct gap 4.26 eV, as in HSE06. The band gap in HSE06 is 4.23 eV, and without phonons nothing is absorbed between the two.", "The transition across r²SCAN's least direct gap, at the zone-boundary point k = (0, 0, 1), is forbidden or nearly so: its Kane energy 2|p|²/m is under 0.01 eV. The first transition at that point whose mean Kane energy is 1 eV or more lies 0.29 eV higher.", "Direct absorption that is under 1 per μm, but can still matter in a thick piece, begins at the least direct gap of 4.26 eV.", "Some polarisation reaches 1 per μm at 4.56 eV, and at 5.29 eV all of them do, a spread of 0.73 eV. By axis, it is first reached at 4.56 eV across c and 5.29 eV along c.", "Up to 11 eV, the mean ε₂, smoothed by 0.1 eV, has peaks of 3.8 at 6.2 eV and 2.7 at 9.1 eV.", "Spin–orbit coupling, which is left out, narrows the least direct gap by 0.10 eV, and may move the onsets by as much."]}, "run_times": {"this_property": ["HSE06 single point with band energies (18 atoms, 16 k-points, bands at 2 k-points): 17 s on 16 vCPUs (Intel Xeon).", "r²SCAN single point with independent-particle optics (18 atoms, 75 k-points, 151 bands, k·p interpolation between the k-points): 76 s on 4 vCPUs (Intel Xeon).", "r²SCAN single point with independent-particle optics (18 atoms, 75 k-points, 1 k-point for the optics, 33 empty bands): 31 s on 4 vCPUs (Intel Xeon).", "Together these used 12 vCPU-minutes."]}}